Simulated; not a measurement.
{"formula": "Fe2Ni3Pd2", "space_group": "C2/m", "property": "electric field gradients and quadrupole couplings", "method": {"name": "r²SCAN", "program": "our DFT code", "known_error": "In our tests on 74 crystals, none a known magnet or with a U, 83 quadrupole couplings lay typically 10% from the measured ones, but small ones can be far off, and in four salts with nearly degenerate d orbitals Fe's Mössbauer splittings were mostly 1.6 to 3 times too large."}, "notes": ["The gradients are for atoms at rest. Vzz is the tensor's principal value of largest size. A coupling is the size of eQVzz/h, for the isotope's tabulated quadrupole moment Q (Stone, IAEA, INDC(NDS)-0833, 2021). A site's number counts its element's sites in the structure's order.", "The gradient at Pd is what is left of large parts that cancel. In our repeats of gradients over 0.3 × 10²¹ V/m² that passed our other checks, our DFT code's and VASP's sizes differed by over a quarter at 3 of 36 sites of Pd and 12 of 55 of Pt.", "The gradients are those of the magnetic state, whose order, uneven filling of the orbitals or slight distortion can give a site a gradient or an asymmetry that the structure's symmetry forbids. Where it makes a site's atoms differ, the largest is given. An NQR line leaves out the hyperfine field of that order, which would split it.", "The remaining notes are on the crystal's structure and ground state.", "r²SCAN puts the magnetic metals Cr, Fe and Co too low in energy beside many of their compounds, so one that has been made can seem unstable, most of all where that element is among its competing phases.", "r²SCAN can give a metal moments that are too large, or that the real one lacks, and can choose the wrong order."], "caution": "Some of these results are doubtful; see the notes after them.", "values": {"sites": {"Fe": {"Vzz_1e21_V_per_m2": -1.4, "asymmetry": 0.13}, "Ni1": {"Vzz_1e21_V_per_m2": -2.05, "asymmetry": 0.01, "Vzz_axis": "at 55° to its shortest bond (to Fe)", "isotope": "61Ni", "quadrupole_coupling_size_MHz": 8.04, "highest_NQR_line_MHz": 4.02}, "Ni2": {"Vzz_1e21_V_per_m2": 0.94, "asymmetry": 0.75, "Vzz_axis": "along its bonds to Fe and Pd", "isotope": "61Ni", "quadrupole_coupling_size_MHz": 3.67, "highest_NQR_line_MHz": 2.0}, "Pd": {"Vzz_1e21_V_per_m2": -1.03, "asymmetry": 0.93, "isotope": "105Pd", "quadrupole_coupling_size_MHz": 16.4, "highest_NQR_line_MHz": 4.39}}}, "structure": {"cell": {"a": 8.358, "b": 3.642, "c": 5.742, "beta": 97.62}, "sites": [["Fe", "4i", 0.1426, 0, 0.4143], ["Ni", "2a", 0, 0, 0], ["Ni", "4i", 0.2894, 0, 0.8506], ["Pd", "4i", 0.4246, 0, 0.2783]], "relaxed_in": "r²SCAN", "starting_structure": "a calculated one from the Alexandria database"}, "ground_state": {"method": "r²SCAN", "program": "our DFT code", "energy_above_hull_meV_per_atom": 108, "magnetic_order": "ferromagnetic"}, "notes_on_the_results": {"notes": ["At Ni2, a coarser mesh of k-points changes the gradient by 5%.", "By Löwdin's projections, Ni1's d orbitals hold 8.82 electrons, and dxy + dx²−y² − (dxz + dyz)/2 − dz² is −0.06, with z along the axis of Vzz; Ni2's d orbitals hold 8.81 electrons, and dxy + dx²−y² − (dxz + dyz)/2 − dz² is +0.04, with z along the axis of Vzz. These counts move charge from anions to cations, so they compare only between sites with like neighbours, and to about 0.03 electron. A positive imbalance makes Vzz more positive, but uneven p orbitals, which aren't counted, often outweigh it.", "The gradient at Ni1 and Ni2 is less sure than the known error says. In our repeats of gradients over 0.3 × 10²¹ V/m² that passed our other checks, our DFT code's and VASP's sizes differed by over a quarter at 17 of 48 sites of Ni and 12 of 44 of Ir, against 4% of all others.", "At Fe and Pd, a coarser mesh of k-points may change the gradient by up to a quarter, or by 0.04 × 10²¹ V/m² where it is small.", "Where the asymmetry is near 1, Vzz's sign and axis say little."]}, "run_times": {"this_property": ["Our DFT code, r²SCAN single point with electric field gradients, 2 runs (7 atoms, spin-polarised): 3.5 min (2,160 k-points) and 7.1 min (4,608 k-points) on 16 vCPUs (Intel Xeon).", "Our DFT code, r²SCAN single point (7 atoms, 1,080 k-points, spin-polarised): 1.7 min on 16 vCPUs (Intel Xeon).", "Together these used 3.3 vCPU-hours."]}}